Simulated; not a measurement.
{"formula": "NiCrTe3", "space_group": "R-3", "property": "relaxed structure and formation energy", "method": {"name": "r²SCAN", "program": "dft", "known_error": "On magnetic metals in our tests, it missed measured formation enthalpies by 0.08 eV per atom and volumes by 2% on average. Its competing phases and elements may have used any of our builds. Put on one zero, their energies agreed within 0.13 meV per atom in nine of ten, but about one magnetic run in fifty ended in another state."}, "notes": ["A learned potential took the relaxation's first steps, and DFT finished it. No distortion of lower symmetry was looked for, except any that an order of spins or orbitals brings, so the crystal may be unstable against one.", "The values with spin–orbit coupling rest on a further run, with no atom moved and the spins started along c. All the others leave it out.", "The hull is built from a list of measured and predicted phases of these elements, in the same method. Most of those were relaxed by a learned potential and then loosely by DFT, which in a few left the potential's cell as it was.", "In our tests the cohesive energies of 22 transition metals missed by 0.4 eV per atom on average, and a compound carries its elements' errors in proportion.", "The states at the Fermi level are averaged over about 0.1 eV.", "Our list of phases has no other structure of this formula, so none was compared.", "r²SCAN can give a metal moments that are too large, or that the real one lacks, and can choose the wrong order."], "structure": {"cell": {"a": 6.875, "c": 17.444}, "sites": [["Ni", "6c", 0, 0, 0.1585], ["Cr", "6c", 0, 0, 0.3434], ["Te", "18f", 0.0114, 0.3535, 0.4188]], "relaxed_in": "r²SCAN", "before_relaxation": {"source": "a calculated one from the Alexandria database", "space_group": "R-3", "cell": {"a": 6.867, "c": 16.758}, "sites": [["Ni", "6c", 0, 0, 0.161], ["Cr", "6c", 0, 0, 0.3381], ["Te", "18f", 0.005, 0.3439, 0.4177]]}}, "values": {"formation_energy_eV_per_atom": -0.248, "energy_above_hull_meV_per_atom": 92, "cohesive_energy_eV_per_atom": 3.24, "band_gap_eV": 0.0, "states_at_fermi_level_per_eV_per_atom": 0.33, "unenhanced_sommerfeld_coefficient_mJ_per_K2_per_mol_of_atoms": 0.78, "density_g_per_cm3": 6.89, "volume_Å3_per_atom": 23.8, "magnetic_order": "ferromagnetic", "kind_of_order_is_decided_in_this_method": true, "net_moment_μB_per_formula_unit": 4.09, "formation_energy_with_spin_orbit_eV_per_atom": -0.246, "band_gap_with_spin_orbit_eV": 0.0, "states_at_fermi_level_with_spin_orbit_per_eV_per_atom": 0.35, "dimensions_of_bonding": 3, "is_polar": false, "nearest_neighbours_Å": {"Ni–Te": 2.63, "Cr–Te": 2.73}, "neighbours": {"Ni": "6 Te (3 at 2.63 and 3 at 2.68 Å) [NiTe₆ octahedron, angles 83 to 99°]", "Cr": "6 Te (3 at 2.73 and 3 at 2.75 Å) [CrTe₆ octahedron, angles 87 to 99°]", "Te": "2 Ni at 2.63 and 2.68 Å and 2 Cr at 2.73 and 2.75 Å"}, "shortest_distances_of_other_pairs_Å": {"Ni–Cr": 3.23, "Ni–Ni": 3.98, "Cr–Cr": 3.98}, "lowest_mixture_of_other_formulas": [{"formula": "Cr2Te3", "space_group": "P-31c", "share_of_atoms": 0.5, "formation_energy_eV_per_atom": -0.459, "structure_is_from": "the Materials Project"}, {"formula": "Ni3Te4", "space_group": "Fd-3m", "share_of_atoms": 0.35, "formation_energy_eV_per_atom": -0.221, "structure_is_by_analogy": true}, {"formula": "NiTe2", "space_group": "P-3m1", "share_of_atoms": 0.15, "formation_energy_eV_per_atom": -0.225, "structure_is_from": "the Materials Project"}], "energy_above_that_mixture_meV_per_atom": 92}, "notes_on_the_results": {"notes": ["Through its 6 Te, Ni shares a face with 1 Cr, edges with 3 Ni, and corners with 9 Cr. Through its 6 Te, Cr shares a face with 1 Ni, edges with 3 Cr, and corners with 9 Ni.", "The formation energy is relative to ferromagnetic fcc Ni, antiferromagnetic bcc Cr and trigonal Te."]}, "run_times": {"relaxation_and_ground_state": ["The learned potential PET-OMat, first guess at the structure, which DFT may not use (10 atoms): 8 s on 4 vCPUs (AMD EPYC).", "r²SCAN single point (10 atoms, 50 k-points, spin-polarised): 14 s on 4 vCPUs (Intel Xeon).", "r²SCAN single point, 20 runs (spin-polarised): from 7 s (10 atoms, 6×6×6 k-mesh, light settings) to 37 s (20 atoms, 196 k-points) on 16 vCPUs, summing to 5.3 min.", "r²SCAN relaxation, 3 runs (spin-polarised): from 32 s (10 atoms, 6×6×6 k-mesh, 7 steps) to 38 s (20 atoms, 98 k-points, 5 steps) on 16 vCPUs, summing to 1.8 min.", "r²SCAN single point with band energies (10 atoms, 392 k-points, bands at 172 k-points, spin-polarised): 44 s on 16 vCPUs (Intel Xeon).", "r²SCAN single point with density of states (10 atoms, 98 k-points, 784-point k-mesh for the density of states, spin-polarised): 10 s on 16 vCPUs (AMD EPYC).", "r²SCAN+SOC single point with density of states (10 atoms, 98 k-points, 784-point k-mesh for the density of states): 87 s on 16 vCPUs (Intel Xeon).", "Together these used 2.5 vCPU-hours."]}}